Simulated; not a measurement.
{"material": "AlN with Er on 16.7% of the cation sites, stress-free", "series": ["AlN with 8 X on cation sites, in a cell of 48 formula units, stress-free: the element X changes", "AlN with n Er on cation sites, in a cell of 48 formula units, stress-free: the number n changes"], "method": "Plane-wave PAW DFT in our DFT code, with static nuclei, in a neutral periodic cell of 48 formula units, Al40Er8N48. Structures were searched with the learned potential PET-MAD, which also proposed the steps, and relaxed on r²SCAN+rVV10's forces at the k-point (¼, ¼, ¼). Values in r²SCAN, PBEsol and LDA are each relaxed again in that functional, on its own lattice, and HSE06's are single points on the r²SCAN+rVV10 structures. Energies, gaps and charges are taken on four k-points that include Γ, after a search for lower electronic states, which also tries spin in the main method, and in the others if the gap is narrow. A gap is between the last filled and the first empty level there, a defect's included. The smooth cutoff is centred at 570 eV, or 510 eV in HSE06. The cell's size and c/a are free, and it keeps its hexagonal shape. The cations are in one fixed quasi-random arrangement. The 4f shell of Er is held in the core. Coordinations are Hoppe's effective ones, with their weighted bond lengths. The dopants' and vacancies' sites aren't searched again in the reversed state, so it can differ in energy. Uniform reversal is a climbing elastic band on which the columns of atoms along c are held in step. The atoms are otherwise free. A barrier is its top over the starting state. That top wasn't tested for a second unstable direction, so a lower way may lie beside it. The polarisation is half the charge that a reversal moves along c, by Berry phases. Those phases, and the images' and the reversed state's energies, are at (¼, ¼, ¼). The steepest slope is the field along c at which the band's own path would run downhill throughout. Nothing is relaxed in a field, so it only estimates the intrinsic coercive field. Real films switch by nuclei and moving walls, at lower fields. The free path holds no atoms, and its barrier depends on the cell's size. It was searched with PET-MAD, on which its way between the saddles rests. The other methods have only the saddle that is highest in the main one.", "known_errors": ["The checks against measurements give mean differences, for r²SCAN+rVV10 unless another method is named. Our marks were set beforehand. A value's is in brackets, and changes between compositions or stresses have to be within 50% of their size, with 80% going the right way.", "The polarisation, against the remanent one of AlScN, AlBN, AlYN, AlGdN, GaScN and ZnMgO films: 7% off on 15 values (mark 10%); the changes are 37% off; 6 of 6 go the right way. This met our marks.", "The steepest slope of a uniform reversal's energy against its polarisation, in stress-free cells, against alloy films' coercive fields: 4.0 times as large on 9 values (mark 50%). This missed our marks. In clamped AlScN it's 6 times. Films switch by nuclei and moving walls.", "That slope's relative changes, against those of coercive fields: the changes are 39% off; 12 of 14 go the right way. This met our marks.", "Barriers have no measured values. Other dopants weren't checked, nor the effects of vacancies.", "VASP's r²SCAN+rVV10 differs by 1% on 6 barriers (of 228 meV per formula unit on average).", "In undoped crystals, on 24 barriers (of 409 meV per formula unit on average), the differences from the RPA are 3% for r²SCAN+rVV10, 4% for r²SCAN, 8% for PBEsol, 4% for LDA and 2% for HSE06.", "The free path is searched twice, the second time harder, and the lower sound one is kept. ", "Our DFT code warns that the Berry phases' mesh is coarse, but 2×2×4 k-points changed 7 polarisations by 0.2% at most.", "Another quasi-random arrangement of the dopants changed 12 uniform barriers by 4% on average, and 19 meV per formula unit at most."], "starting_state": {"r²SCAN+rVV10": {"a_A": 3.218, "c_A": 5.067, "c_over_a": 1.575, "mean_u": 0.3865, "least_and_most_buckling_of_a_column_A": [0.22, 0.69], "volume_per_cation_site_A3": 22.71, "by_element": {"Al": {"coordination": 4.0, "bond_A": 1.906, "bader_charge_e": 2.49}, "Er": {"coordination": 4.0, "bond_A": 2.189, "bader_charge_e": 1.9}, "N": {"coordination": 3.7, "bond_A": 1.923, "bader_charge_e": -2.39}}}, "gap_eV": {"r²SCAN+rVV10": 4.0, "HSE06": 4.74}}, "uniform_reversal": {"by the layered hexagonal structure": {"motion": "Each buckled layer flattens, and buckles the other way.", "barrier_meV_per_formula_unit": {"r²SCAN+rVV10": 230.9, "r²SCAN": 240.2, "PBEsol": 186.7, "LDA": 185.7, "HSE06": 229.3}, "polarisation_uC_per_cm2": {"r²SCAN+rVV10": 120.9, "r²SCAN": 120.8, "PBEsol": 119.8, "LDA": 121.6}, "steepest_slope_as_a_field_there_and_back_MV_per_cm": {"r²SCAN+rVV10": [27.0, 26.7], "r²SCAN": [28.1, 27.8], "PBEsol": [22.6, 22.2], "LDA": [23.0, 22.8]}, "reversed_state's_energy_meV_per_formula_unit": {"r²SCAN+rVV10": 4.5, "r²SCAN": 4.4, "PBEsol": 3.8, "LDA": 4.1}, "r²SCAN+rVV10": {"anions'_mean_travel_against_the_cations_A": 1.149, "effective_charge_of_an_anion_over_that_travel_e": -2.99, "images": {"charge_switched_uC_per_cm2": [0.0, 7.4, 17.3, 31.1, 52.0, 81.6, 121.7, 161.1, 190.1, 210.2, 224.3, 234.4, 241.9], "energy_meV_per_formula_unit": [0.0, 12.8, 47.8, 100.0, 162.4, 212.9, 230.5, 213.3, 164.1, 104.9, 53.0, 17.3, 4.5], "largest_force_left_eV_per_A": 0.07}}, "top": {"r²SCAN+rVV10": {"a_A": 3.392, "c_A": 4.358, "c_over_a": 1.285, "mean_u": 0.5005, "least_and_most_buckling_of_a_column_A": [-0.01, 0.01], "volume_per_cation_site_A3": 21.71, "by_element": {"Al": {"coordination": 4.3, "bond_A": 1.958, "bader_charge_e": 2.51}, "Er": {"coordination": 4.9, "bond_A": 2.202, "bader_charge_e": 1.89}, "N": {"coordination": 4.2, "bond_A": 1.98, "bader_charge_e": -2.41}}}, "gap_eV": {"r²SCAN+rVV10": 2.58, "HSE06": 3.34}}}}, "lowest_free_path_found": {"search": "PET-MAD relaxed 10 paths, towards 1 reversed state. The one that was kept, by its r²SCAN+rVV10 top, began as the route by the layered hexagonal structure, taken by single columns. It has 19 high summits in PET-MAD, of which r²SCAN+rVV10 refined 4.", "barrier_meV_per_formula_unit": {"r²SCAN+rVV10": 67.9, "r²SCAN": 63.4, "PBEsol": 67.3, "LDA": 71.0, "HSE06": 61.3}, "r²SCAN+rVV10": {"barrier_eV_per_cell": 3.26, "barrier_over_the_lowest_uniform_one": 0.29, "columns_at_the_top": {"under a fifth of the way": 11, "on their way": 1, "over four fifths of the way": 12}}, "top": {"r²SCAN+rVV10": {"a_A": 3.226, "c_A": 5.144, "c_over_a": 1.594, "mean_u": 0.5026, "least_and_most_buckling_of_a_column_A": [-0.71, 0.7], "volume_per_cation_site_A3": 23.19, "by_element": {"Al": {"coordination": 3.9, "bond_A": 1.898, "bader_charge_e": 2.49}, "Er": {"coordination": 4.1, "bond_A": 2.205, "bader_charge_e": 1.92}, "N": {"coordination": 3.6, "bond_A": 1.914, "bader_charge_e": -2.4}}}, "gap_eV": {"r²SCAN+rVV10": 3.47, "HSE06": 4.17}}}, "changes": {"from": "AlN, stress-free", "the barrier to uniform reversal by the layered hexagonal structure, in meV per formula unit": {"r²SCAN+rVV10": 4.7, "r²SCAN": 5.4, "PBEsol": -7.8, "LDA": -8.4, "HSE06": 5.7, "methods_agree_on_the_sign": "no"}, "the barrier on the lowest free path found, in meV per formula unit": {"r²SCAN+rVV10": -27.1, "r²SCAN": -28.0, "PBEsol": -25.2, "LDA": -25.0, "HSE06": -30.7, "methods_agree_on_the_sign": "yes"}, "the polarisation that reverses by the layered hexagonal structure, in μC/cm²": {"r²SCAN+rVV10": -14.1, "r²SCAN": -13.9, "PBEsol": -14.0, "LDA": -14.4, "methods_agree_on_the_sign": "yes"}}, "r²SCAN+rVV10_structure_at_the_top_by_the_layered_hexagonal_structure": {"cell_A": [[10.175, 0.0, 0.0], [0.0, 11.749, 0.0], [0.0, 0.0, 8.717]], "fractional_positions": {"Al": "0.9998 0.0024 0.9693; 0.1590 0.2459 0.9703; 0.9974 0.1623 0.2204; 0.1613 0.4088 0.2086; 0.9951 0.0020 0.4739; 0.1568 0.2484 0.4722; 0.9974 0.1651 0.7224; 0.1559 0.4069 0.7325; 0.0040 0.5037 0.9613; 0.1540 0.7591 0.9700; 0.0045 0.6721 0.2200; 0.1585 0.9238 0.2117; 0.9998 0.5027 0.4824; 0.1550 0.7579 0.4730; 0.9972 0.6688 0.7235; 0.1564 0.9231 0.7309; 0.3276 0.0009 0.9705; 0.5022 0.2441 0.9816; 0.3272 0.1713 0.2099; 0.5028 0.4039 0.2161; 0.5029 0.2437 0.4616; 0.3286 0.1666 0.7334; 0.3298 0.4872 0.9725; 0.5011 0.7547 0.9631; 0.4982 0.9259 0.2216; 0.5056 0.7574 0.4807; 0.5036 0.9217 0.7213; 0.8340 0.2510 0.9609; 0.6706 0.1632 0.2322; 0.6738 0.9975 0.4725; 0.8353 0.2474 0.4818; 0.6688 0.1623 0.7108; 0.8398 0.4195 0.7223; 0.6713 0.5012 0.9654; 0.8423 0.7504 0.9641; 0.8436 0.9174 0.2300; 0.6731 0.4997 0.4775; 0.8407 0.7519 0.4797; 0.6760 0.6727 0.7222; 0.8398 0.9160 0.7136", "Er": "0.3279 0.0049 0.4725; 0.5095 0.4036 0.7264; 0.3262 0.6669 0.2175; 0.3268 0.4863 0.4672; 0.3272 0.6706 0.7242; 0.6730 0.0000 0.9721; 0.8426 0.4133 0.2216; 0.6702 0.6728 0.2217", "N": "0.9993 0.0046 0.2210; 0.1571 0.2459 0.2132; 0.9986 0.1636 0.4772; 0.1394 0.4035 0.4728; 0.9962 0.0042 0.7228; 0.1615 0.2442 0.7298; 0.9937 0.1654 0.9664; 0.1584 0.4102 0.9694; 0.0236 0.5149 0.2194; 0.1489 0.7666 0.2115; 0.0023 0.6652 0.4788; 0.1445 0.9135 0.4721; 0.0033 0.5028 0.7250; 0.1442 0.7649 0.7322; 0.9988 0.6652 0.9653; 0.1622 0.9238 0.9716; 0.3290 0.0051 0.2087; 0.5014 0.2385 0.2201; 0.3279 0.1912 0.4683; 0.5232 0.4040 0.4595; 0.3264 0.0012 0.7349; 0.4997 0.2212 0.7222; 0.3303 0.1698 0.9752; 0.5034 0.4101 0.9813; 0.3316 0.4718 0.2069; 0.4975 0.7722 0.2211; 0.3285 0.6855 0.4732; 0.5153 0.9158 0.4778; 0.3165 0.4828 0.7345; 0.5181 0.7609 0.7233; 0.3346 0.6638 0.9717; 0.4835 0.9142 0.9658; 0.6705 0.9985 0.2353; 0.8349 0.2313 0.2275; 0.6690 0.1643 0.4719; 0.8364 0.4183 0.4865; 0.6752 0.9993 0.7095; 0.8321 0.2503 0.7155; 0.6706 0.1834 0.9717; 0.8403 0.4163 0.9575; 0.6534 0.4912 0.2143; 0.8549 0.7597 0.2289; 0.6695 0.6663 0.4857; 0.8372 0.9167 0.4731; 0.6859 0.5106 0.7289; 0.8382 0.7537 0.7153; 0.6722 0.6721 0.9582; 0.8552 0.9066 0.9712"}}, "run_times": ["one route's r²SCAN+rVV10 relaxations and elastic bands in our DFT code, with starts and steps from PET-MAD (96 atoms): 667 s on 4 vCPUs (AMD EPYC).", "a search for paths with PET-MAD, and its r²SCAN+rVV10 saddles in our DFT code (96 atoms): 3,096 s on 8 vCPUs (AMD EPYC).", "a search for paths with PET-MAD, and its r²SCAN+rVV10 saddles in our DFT code (96 atoms): 5,619 s on 16 vCPUs (AMD EPYC).", "r²SCAN+rVV10 single points in our DFT code, with a search for lower electronic states and Bader charges (96 atoms): 328 s on 16 vCPUs (AMD EPYC).", "the phases, bands and saddle relaxed again in r²SCAN, in our DFT code, with steps from PET-MAD (96 atoms): 408 s on 8 vCPUs (AMD EPYC).", "r²SCAN single points in our DFT code, with a search for lower electronic states (96 atoms): 95 s on 16 vCPUs (AMD EPYC).", "the phases, bands and saddle relaxed again in PBEsol, in our DFT code, with steps from PET-MAD (96 atoms): 371 s on 8 vCPUs (AMD EPYC).", "PBEsol single points in our DFT code, with a search for lower electronic states (96 atoms): 91 s on 16 vCPUs (AMD EPYC).", "the phases, bands and saddle relaxed again in LDA, in our DFT code, with steps from PET-MAD (96 atoms): 359 s on 8 vCPUs (AMD EPYC).", "LDA single points in our DFT code, with a search for lower electronic states (96 atoms): 81 s on 16 vCPUs (AMD EPYC).", "HSE06 single points in our DFT code, with a search for lower electronic states (96 atoms): 36 s on one H200.", "r²SCAN+rVV10 single points in our DFT code, with a search for lower electronic states and Berry phases (96 atoms): 228 s on 8 vCPUs (AMD EPYC).", "r²SCAN single points in our DFT code, with a search for lower electronic states and Berry phases (96 atoms): 192 s on 16 vCPUs (AMD EPYC).", "PBEsol single points in our DFT code, with a search for lower electronic states and Berry phases (96 atoms): 166 s on 16 vCPUs (AMD EPYC).", "LDA single points in our DFT code, with a search for lower electronic states and Berry phases (96 atoms): 105 s on 16 vCPUs (AMD EPYC)."]}